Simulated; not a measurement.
{"formula": "IrB", "space_group": "Cmcm", "property": "plasma frequency and Fermi velocity", "method": {"name": "r²SCAN", "program": "The DFT code and BoltzTraP2 26.3.1", "known_error": "In our tests on 28 metals, its plasma frequencies missed the measured ones by 13% in the median and were mostly too high, most of all in the magnets Fe and FeSn, at 1.7 and 2.6 times the measured."}, "notes": ["BoltzTraP2 interpolated the bands from 701 irreducible k-points. The sums over the Fermi surface are at 300 K, without spin–orbit coupling. The plasma frequency is Drude's, unscreened. All electrons are taken to have one mean free path λ, which isn't calculated. Correlations that make electrons heavier are left out."], "caution": "The crystal's structure or ground state is in some doubt; see the notes after the results.", "structure": {"cell": {"a": 3.984, "b": 5.853, "c": 3.944}, "sites": [["Ir", "4c", 0, 0.2466, 0.25], ["B", "4c", 0, 0.6057, 0.25]], "relaxed_in": "r²SCAN", "starting_structure": "a calculated one from the Open Quantum Materials Database"}, "values": {"plasma_frequency_eV": 3.64, "rms_fermi_velocity_1e5_m_per_s": 7.37, "resistivity_times_mean_free_path_1e-16_ohm_m2": 29.4, "lowest_plasma_frequency_eV": 2.81, "highest_plasma_frequency_eV": 4.25, "resistivity_times_mean_free_path_along_best_axis_1e-16_ohm_m2": 22.0, "resistivity_times_mean_free_path_along_worst_axis_1e-16_ohm_m2": 50.7}, "ground_state": {"method": "r²SCAN", "program": "dft", "energy_above_hull_meV_per_atom": 0, "magnetic_order": "none"}, "notes_on_the_results": {"notes": ["The plasma frequency is 4.25 eV along a, 3.71 along c and 2.81 along b, with a root mean square of 3.64. On their own k-mesh, these sums have 0.11 states per eV and atom at the Fermi level.", "The resistivity times λ is 22.0 × 10⁻¹⁶ Ω m² along a, 27.0 along c and 50.7 along b, with a harmonic mean of 29.4.", "The remaining notes are on the crystal's structure and ground state.", "Learned potentials relaxed some other structures of this formula and put them higher, and DFT didn't calculate them, so one may still be lower."]}, "run_times": {"this_property": ["r²SCAN single point with band energies, 3 runs (4 atoms, 1,000 k-points): from 10 s (bands at 270 k-points) to 13 s (bands at 701 k-points) on 4 vCPUs (AMD EPYC), summing to 33 s.", "BoltzTraP2, band interpolation and Boltzmann transport, 2 runs (4 atoms, 3 bands): 10 s (270 irreducible k-points) and 12 s (701 irreducible k-points) on 4 vCPUs (AMD EPYC).", "Together these used 3.7 vCPU-minutes."]}}